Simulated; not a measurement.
{"formula": "ScPd8Sb2", "space_group": "C2/m", "property": "plasma frequency and Fermi velocity", "method": {"name": "r²SCAN", "program": "The DFT code and BoltzTraP2 26.3.1", "known_error": "In our tests on 28 metals, its plasma frequencies missed the measured ones by 13% in the median and were mostly too high, most of all in the magnets Fe and FeSn, at 1.7 and 2.6 times the measured."}, "notes": ["BoltzTraP2 interpolated the bands from 2577 irreducible k-points. The sums over the Fermi surface are at 300 K, without spin–orbit coupling. The plasma frequency is Drude's, unscreened. All electrons are taken to have one mean free path λ, which isn't calculated. Correlations that make electrons heavier are left out."], "values": {"plasma_frequency_eV": 3.18, "rms_fermi_velocity_1e5_m_per_s": 4.28, "resistivity_times_mean_free_path_1e-16_ohm_m2": 22.3, "lowest_plasma_frequency_eV": 2.66, "highest_plasma_frequency_eV": 3.48, "resistivity_times_mean_free_path_along_best_axis_1e-16_ohm_m2": 18.6, "resistivity_times_mean_free_path_along_worst_axis_1e-16_ohm_m2": 31.1}, "structure": {"cell": {"a": 14.812, "b": 4.081, "c": 6.542, "beta": 112.03}, "sites": [["Sc", "2a", 0, 0, 0], ["Pd", "4i", 0.0891, 0, 0.4554], ["Pd", "4i", 0.1746, 0, 0.929], ["Pd", "4i", 0.3504, 0, 0.7814], ["Pd", "4i", 0.4646, 0, 0.2542], ["Sb", "4i", 0.3026, 0, 0.3338]], "relaxed_in": "r²SCAN", "starting_structure": "a calculated one from the Alexandria database"}, "ground_state": {"method": "r²SCAN", "program": "dft", "energy_above_hull_meV_per_atom": 51, "magnetic_order": "none"}, "notes_on_the_results": {"notes": ["The plasma frequency is 3.48 eV along b, 3.34 at 25° from the normal to the ab plane and 2.66 at 6° from [10−1], with a root mean square of 3.18. On their own k-mesh, these sums have 0.35 states per eV and atom at the Fermi level.", "The resistivity times λ is 18.6 × 10⁻¹⁶ Ω m² along b, 20.7 at 29° from the normal to the ab plane and 31.1 at 10° from [10−1], with a harmonic mean of 22.3."]}, "run_times": {"this_property": ["r²SCAN single point with band energies, 9 runs (11 atoms, 240 k-points): from 8 s (bands at 338 k-points) to 38 s (bands at 320 k-points) on 16 vCPUs, summing to 3.4 min.", "BoltzTraP2, band interpolation and Boltzmann transport, 4 runs (11 atoms, 5 bands): from 5 s (121 irreducible k-points) to 41 s (2,577 irreducible k-points) on 4 vCPUs (AMD EPYC), summing to 64 s.", "Together these used 59 vCPU-minutes."]}}